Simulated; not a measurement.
{"formula": "Sc2ZrCo2", "space_group": "C2/c", "property": "magnetic ground state among collinear orders", "method": {"name": "r²SCAN", "program": "dft", "known_error": "On metals of V to Ni other than oxides and halides in our tests, it told rightly whether a magnet has a net moment or is an antiferromagnet in 82 of 96, made strong magnets' net moments 14% too large on average, and gave moments to 13 of 22 that have no magnetic order. Its competing phases and elements may have used any of our builds. Put on one zero, their energies agreed within 0.13 meV per atom in nine of ten, but about one magnetic run in fifty ended in another state."}, "notes": ["The moments are spins alone, and a site's is that within a sphere whose radius is about 0.4 of its atom's shortest bond.", "r²SCAN puts the magnetic metals Cr, Fe and Co too low in energy beside many of their compounds, so one that has been made can seem unstable, most of all where that element is among its competing phases.", "Plain r²SCAN's moments in the antiferromagnetic metals that we tested were about right where the measured ones are large, but 1 to 2 μB too high where those are about 2 μB or less. Plain r²SCAN also gives moments, small or large, to many metals that have no magnetic order."], "caution": "Some of these results are doubtful; see the notes after them.", "structure": {"cell": {"a": 9.501, "b": 5.261, "c": 7.332, "beta": 103.76}, "sites": [["Sc", "8f", 0.1498, 0.1439, 0.1493], ["Zr", "4e", 0, 0.6319, 0.25], ["Co", "8f", 0.1456, 0.3431, 0.4981]], "relaxed_in": "r²SCAN", "starting_structure": "a calculated one from the Alexandria database"}, "values": {"magnetic_order": "antiferromagnetic", "kind_of_order_is_decided_in_this_method": false, "net_moment_μB_per_formula_unit": 0.0, "site_moments_μB": {"Sc": [0.06, -0.06], "Co": [0.56, -0.56]}, "list_of_orders": [{"order": "the ground state's order (spins opposed in all of the Co–Co pairs at 4.00 Å)", "energy_meV_per_magnetic_atom": -2.8}, {"order": "no moments", "energy_meV_per_magnetic_atom": 0}]}, "ground_state": {"method": "r²SCAN", "program": "dft", "energy_above_hull_meV_per_atom": 151}, "notes_on_the_results": {"notes": ["By their coarse meshes of k-points, the list's energies can be several meV off.", "The magnetic order is undecided, since the lowest states are too close to rank with confidence. The values are for one of them. Spins are parallel out to 3.23 Å, and opposed in all of the Co–Co pairs at 4.02 Å and in none at 4.55 Å. The spins form alternating (001) layers, 3.6 Å apart. DFT often gives a metal weak moments that the real one lacks, so this one's may not be real.", "This is the lowest state found from 11 collinear starts. The list's distances and energies, per Co, are from rougher runs with fewer k-points, on the structure relaxed from parallel spins. With the two compared states relaxed and with the full k-points, this state lies 3.0 meV per Co below the state without moments."]}}